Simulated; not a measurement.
{"material": "amorphous SiO₂/largely crystalline HfO₂ with an oxide layer of 50% Gd and 50% Yb", "family": "dipole layers between amorphous silica and largely crystalline hafnia", "design": {"dopant": "Gd", "codopant": "Yb", "share": 50}, "added_cations_1e14_per_cm2": {"Gd": 3.63, "Yb": 3.63}, "method": "Learned potentials made this structure. NEP89 quenched the two films, and PET-MAD relaxed them, and then, with every mass set to 25 u, melted the middle of the stack at 5000 K, held it at 3200 K for 4.5 ps, cooled it to 1400 K in 9 ps and then to 100 K, and relaxed it. r²SCAN in VASP at 420 eV (PAW, Γ point, dipole correction) then relaxed it for up to 12 steps, towards 0.12 eV/Å. Atoms tagged 0 stayed where the potentials put them, and those tagged 2 moved as one body. A threshold shift is the vacuum step of a blank, which is the same stack with a layer of HfO₂, less this stack's. The learned potential is poor for open 4f shells, so it melted Y in place of Gd, and only the DFT relaxation tells the two apart. There Gd is trivalent, with its 4f electrons held in the core, so their levels are left out of the gap. The learned potential is poor for open 4f shells, so it melted Lu in place of Yb, and only the DFT relaxation tells the two apart. There Yb is trivalent, with its 4f electrons held in the core, so their levels are left out of the gap. Our DFT code has no PAW file of Eu, Gd or Yb with 4f in the core, so VASP calculated these cells. The undoped ones are our DFT code's.", "check_against_measurements": "This method missed its check: for six elements, differences between mean shifts were 0.32 V off, where 0.25 was allowed and predicting no change gives 0.44. That supports a large change's direction, and not its size. The other quantities are unchecked. Measured with Gd alone, in other stacks: about −0.35 V from a cap of unknown dose, though +0.11 V without the gate's silicon overlayer (Caraveo-Frescas et al., Applied Physics Letters, 2012). No measured shift was compared for Yb.", "limits": "There is no silicon channel, gate metal or fixed charge, and the layer was put at the interface by hand. The potentials have no explicit long-range electrostatics. PET-MAD's energies favour large dipoles more than r²SCAN's do, so it probably exaggerates differences between layers. The slab's free faces can set its gap. The melt's height is fixed by an assumed volume for each oxide, which the added thickness mostly repeats.", "note": "This is one small glass. Its step scatters from glass to glass by 0.6 to 1.2 V, depending on the layer, so only the mean of many is a prediction. A state's shares are of its weight inside VASP's PAW spheres, and another division would give other shares.", "zero_of_the_shifts": "The blank only adds HfO₂ to HfO₂, which should shift nothing, yet its vacuum step lies 0.26 ± 0.05 V from that of the stack with no layer, for an unknown cause. So the zero of these shifts is unsure by about that much, and those from the blank were mostly more negative than the measured ones.", "threshold_shift_of_all_cells_V": {"mean": -0.424, "standard_error": 0.083, "cells": 128, "mean_from_the_stack_with_no_layer": -0.159}, "r2SCAN": {"vacuum_step_hafnia_less_silica_eV": 0.172, "slab_gap_eV": 3.459, "highest_filled_state_shares": {"O": 0.9, "Si": 0.0, "Hf": 0.05, "Gd": 0.01, "Yb": 0.04}, "lowest_empty_state_shares": {"O": 0.63, "Si": 0.3, "Hf": 0.0, "Gd": 0.05, "Yb": 0.02}, "threshold_shift_V": -0.92, "largest_force_left_eV_per_angstrom": 0.315, "dopants": {"Gd": {"effective_coordination_number": 4.63, "oxygen_bond_angstrom": 2.261, "share_of_its_oxygens_on_Si": 0.41, "share_of_its_oxygens_on_Hf": 0.47}, "Yb": {"effective_coordination_number": 5.01, "oxygen_bond_angstrom": 2.182, "share_of_its_oxygens_on_Si": 0.39, "share_of_its_oxygens_on_Hf": 0.61}}, "Si_O_Si_bridges": 43, "oxygens_on_one_Si": 10, "O_O_bonds": 0}, "structure_from_the_learned_potentials": {"cell_angstrom": [10.5, 10.5, 29.0], "elements": "O Si Si O Si Si O O O O O O O O Si Si O Si O O Si O Si O O O O O O O O O Si Si Si Si O Si O O O O O O O O O Si Si Si O O Si O Si Si Si O O Si O Si O O O O O O O O Si O O O O Hf O Hf Hf O O Hf O O Hf O O O O O O O O O Hf O O O O Hf Hf O Hf Hf Hf O O Hf O Hf O O Hf Hf Hf O Hf O Hf Hf O Hf O O O O O O O O O O O O Hf O O Hf O O Hf Hf O O Gd O Yb O O O Gd O Gd O O O O Yb Yb O O Yb O Gd", "tags": "00111101010010011110101010000111100000111001111110000100010111100000100121211221211121122222111212121221122221222221121211111112212111122221121211111111111111111111", "positions_angstrom": [[3.792, 8.636, 7.618], [7.759, 6.128, 5.886], [9.99, 1.315, 9.476], [5.824, 8.268, 12.498], [0.033, 8.79, 8.932], [2.164, 9.53, 11.05], [2.529, 9.743, 5.689], [2.928, 2.64, 9.836], [0.84, 8.974, 7.493], [9.652, 7.419, 8.918], [9.82, 1.981, 8.021], [0.315, 0.647, 6.001], [1.159, 8.661, 10.115], [5.934, 2.507, 5.595], [5.158, 8.145, 8.36], [7.086, 8.463, 13.508], [8.808, 4.177, 12.286], [3.096, 1.225, 9.088], [0.438, 3.935, 10.598], [5.305, 6.587, 7.977], [0.961, 0.975, 13.139], [7.894, 6.068, 7.496], [4.193, 4.715, 11.402], [7.062, 10.428, 5.549], [6.42, 0.957, 10.416], [6.581, 5.103, 5.437], [7.075, 1.338, 7.747], [5.059, 8.904, 5.312], [7.426, 7.683, 5.476], [5.085, 8.23, 9.975], [3.211, 8.542, 11.82], [8.045, 9.605, 12.845], [9.348, 3.897, 10.822], [0.003, 4.905, 6.024], [1.467, 10.311, 6.774], [2.9, 5.617, 5.818], [6.392, 8.9, 7.617], [5.436, 4.038, 5.903], [4.415, 4.982, 9.802], [4.249, 6.32, 11.937], [8.933, 2.26, 10.41], [0.161, 3.307, 5.871], [8.515, 2.015, 5.698], [2.624, 4.363, 11.59], [1.217, 10.026, 12.308], [1.701, 2.237, 12.445], [0.874, 1.465, 10.245], [7.295, 9.299, 16.35], [6.066, 1.224, 8.951], [7.073, 1.446, 6.129], [10.377, 5.223, 7.623], [4.625, 1.343, 8.327], [3.629, 8.592, 5.983], [8.736, 4.946, 9.72], [6.535, 8.962, 5.978], [9.963, 1.967, 6.401], [4.356, 5.309, 8.242], [9.856, 1.023, 13.284], [9.2, 5.596, 5.303], [1.747, 3.021, 10.98], [3.121, 0.013, 10.185], [4.658, 7.845, 11.508], [9.678, 10.183, 9.291], [1.372, 5.433, 5.35], [4.016, 4.548, 5.231], [2.956, 5.472, 7.444], [5.168, 4.098, 7.518], [2.117, 0.875, 7.848], [8.307, 10.488, 16.013], [3.246, 7.139, 5.411], [9.157, 5.873, 8.476], [8.194, 7.265, 13.636], [4.231, 7.469, 23.769], [0.535, 1.787, 16.789], [0.733, 10.283, 23.724], [6.183, 10.171, 19.447], [8.067, 0.821, 19.126], [0.733, 3.663, 22.234], [4.233, 8.915, 22.247], [10.27, 3.636, 14.705], [5.985, 5.078, 21.752], [2.172, 5.506, 19.258], [7.707, 5.919, 18.757], [7.52, 2.834, 16.588], [4.232, 3.662, 22.236], [9.445, 3.381, 18.465], [2.296, 3.924, 17.946], [5.984, 10.328, 21.762], [0.732, 5.028, 23.709], [7.73, 10.282, 23.723], [7.735, 5.03, 23.709], [2.483, 5.077, 21.753], [7.551, 3.851, 20.174], [10.266, 9.397, 17.85], [2.414, 10.142, 19.606], [7.73, 2.225, 23.765], [0.317, 8.647, 15.312], [7.73, 7.469, 23.767], [0.501, 0.92, 19.723], [5.981, 6.325, 23.339], [7.318, 6.041, 16.711], [4.23, 2.223, 23.767], [0.733, 8.916, 22.249], [0.831, 2.507, 18.636], [7.427, 2.621, 18.484], [2.483, 2.548, 21.952], [9.483, 7.802, 21.957], [7.732, 8.916, 22.248], [9.481, 10.328, 21.767], [5.659, 5.347, 19.603], [5.981, 7.802, 21.956], [2.482, 10.329, 21.764], [9.482, 6.323, 23.339], [9.481, 1.081, 23.348], [2.482, 6.324, 23.339], [0.845, 8.958, 20.192], [9.327, 4.988, 19.657], [0.732, 2.225, 23.763], [9.555, 9.967, 19.594], [5.982, 1.077, 23.346], [3.249, 7.705, 15.188], [9.201, 5.227, 14.134], [4.3, 9.449, 20.036], [5.622, 1.554, 18.859], [0.792, 3.998, 20.122], [5.823, 4.126, 18.037], [9.356, 5.808, 16.119], [9.481, 2.55, 21.953], [4.236, 10.281, 23.721], [2.073, 6.571, 17.468], [4.233, 5.028, 23.709], [4.005, 6.458, 19.299], [7.752, 8.998, 20.119], [2.761, 1.474, 18.798], [3.699, 7.631, 17.046], [9.483, 5.077, 21.751], [5.98, 2.549, 21.952], [7.731, 3.664, 22.234], [2.483, 7.803, 21.957], [4.232, 3.925, 20.039], [4.169, 2.799, 18.122], [2.482, 1.079, 23.346], [5.468, 6.676, 16.988], [0.732, 7.469, 23.768], [1.935, 3.105, 15.347], [8.101, 7.92, 16.752], [9.989, 8.499, 13.47], [0.214, 6.302, 19.097], [3.218, 4.602, 14.494], [7.146, 5.056, 14.903], [5.558, 3.567, 14.512], [1.69, 0.908, 14.578], [7.828, 1.213, 12.235], [6.483, 8.889, 14.953], [5.198, 3.863, 12.281], [2.7, 9.369, 17.699], [0.27, 6.476, 13.463], [10.417, 7.366, 17.102], [1.171, 10.229, 16.383], [4.09, 2.6, 16.158], [6.19, 9.535, 17.552], [8.865, 1.919, 15.335], [7.128, 2.099, 13.95], [2.53, 6.372, 13.686]]}, "structure_after_r2SCAN": {"cell_angstrom": [10.5, 10.5, 29.0], "elements": "O Si Si O Si Si O O O O O O O O Si Si O Si O O Si O Si O O O O O O O O O Si Si Si Si O Si O O O O O O O O O Si Si Si O O Si O Si Si Si O O Si O Si O O O O O O O O Si O O O O Hf O Hf Hf O O Hf O O Hf O O O O O O O O O Hf O O O O Hf Hf O Hf Hf Hf O O Hf O Hf O O Hf Hf Hf O Hf O Hf Hf O Hf O O O O O O O O O O O O Hf O O Hf O O Hf Hf O O Gd O Yb O O O Gd O Gd O O O O Yb Yb O O Yb O Gd", "tags": "00111101010010011110101010000111100000111001111110000100010111100000100121211221211121122222111212121221122221222221121211111112212111122221121211111111111111111111", "positions_angstrom": [[3.792, 8.636, 7.618], [7.759, 6.128, 5.886], [10.018, 1.315, 9.466], [5.91, 8.257, 12.356], [0.054, 8.778, 8.934], [2.209, 9.521, 11.008], [2.529, 9.743, 5.689], [2.931, 2.683, 9.767], [0.84, 8.974, 7.493], [9.659, 7.416, 8.926], [9.82, 1.981, 8.021], [0.315, 0.647, 6.001], [1.211, 8.631, 10.084], [5.934, 2.507, 5.595], [5.158, 8.145, 8.36], [7.167, 8.467, 13.346], [8.812, 4.215, 12.224], [3.095, 1.245, 9.076], [0.434, 3.968, 10.502], [5.305, 6.587, 7.977], [1.01, 1.004, 13.047], [7.894, 6.068, 7.496], [4.197, 4.724, 11.398], [7.062, 10.428, 5.549], [6.427, 0.805, 10.375], [6.581, 5.103, 5.437], [7.075, 1.338, 7.747], [5.059, 8.904, 5.312], [7.426, 7.683, 5.476], [5.059, 8.244, 9.949], [3.244, 8.55, 11.811], [8.156, 9.555, 12.642], [9.353, 3.903, 10.775], [0.003, 4.905, 6.024], [1.467, 10.311, 6.774], [2.9, 5.617, 5.818], [6.392, 8.9, 7.617], [5.436, 4.038, 5.903], [4.422, 5.014, 9.795], [4.273, 6.325, 11.933], [8.958, 2.268, 10.372], [0.161, 3.307, 5.871], [8.515, 2.015, 5.698], [2.614, 4.412, 11.51], [1.237, 10.059, 12.21], [1.703, 2.305, 12.371], [0.911, 1.49, 10.196], [7.242, 9.422, 16.144], [6.061, 1.181, 8.94], [7.073, 1.446, 6.129], [10.377, 5.223, 7.623], [4.625, 1.343, 8.327], [3.629, 8.592, 5.983], [8.701, 4.936, 9.686], [6.535, 8.962, 5.978], [9.963, 1.967, 6.401], [4.356, 5.309, 8.242], [9.914, 1.051, 13.243], [9.2, 5.596, 5.303], [1.758, 3.086, 10.912], [3.15, 0.026, 10.161], [4.678, 7.828, 11.475], [9.718, 10.177, 9.304], [1.372, 5.433, 5.35], [4.016, 4.548, 5.231], [2.956, 5.472, 7.444], [5.168, 4.098, 7.518], [2.117, 0.875, 7.848], [8.252, 10.596, 15.792], [3.246, 7.139, 5.411], [9.157, 5.873, 8.476], [8.259, 7.275, 13.517], [4.055, 7.545, 23.415], [0.368, 1.778, 16.48], [0.557, 10.359, 23.37], [6.02, 10.248, 19.172], [7.893, 0.884, 18.802], [0.557, 3.739, 21.88], [4.057, 8.991, 21.893], [10.254, 3.742, 14.595], [5.809, 5.154, 21.398], [2.082, 5.461, 19.012], [7.677, 5.945, 18.478], [7.313, 2.863, 16.287], [4.056, 3.738, 21.882], [9.285, 3.38, 18.115], [2.132, 3.905, 17.601], [5.809, 10.404, 21.408], [0.556, 5.104, 23.355], [7.554, 10.358, 23.369], [7.559, 5.106, 23.355], [2.307, 5.153, 21.399], [7.415, 3.904, 19.836], [10.199, 9.506, 17.554], [2.222, 10.195, 19.332], [7.554, 2.301, 23.411], [0.503, 8.604, 15.093], [7.554, 7.545, 23.413], [0.341, 0.988, 19.44], [5.806, 6.401, 22.985], [7.33, 6.234, 16.503], [4.054, 2.299, 23.413], [0.557, 8.992, 21.895], [0.665, 2.527, 18.297], [7.241, 2.68, 18.194], [2.307, 2.624, 21.598], [9.307, 7.878, 21.603], [7.556, 8.992, 21.894], [9.305, 10.404, 21.413], [5.531, 5.486, 19.167], [5.806, 7.878, 21.602], [2.306, 10.405, 21.41], [9.306, 6.399, 22.985], [9.305, 1.157, 22.994], [2.306, 6.4, 22.985], [0.653, 9.015, 19.861], [9.229, 4.978, 19.339], [0.556, 2.301, 23.41], [9.386, 10.064, 19.263], [5.806, 1.153, 22.992], [3.551, 7.743, 15.191], [9.206, 5.302, 14.007], [4.138, 9.497, 19.708], [5.453, 1.624, 18.657], [0.646, 3.985, 19.79], [5.653, 4.128, 17.744], [9.332, 5.93, 15.989], [9.305, 2.626, 21.599], [4.06, 10.357, 23.367], [2.036, 6.564, 17.215], [4.057, 5.104, 23.355], [3.798, 6.562, 19.098], [7.593, 9.078, 19.787], [2.564, 1.452, 18.396], [3.69, 7.667, 17.09], [9.307, 5.153, 21.397], [5.804, 2.625, 21.599], [7.555, 3.74, 21.88], [2.307, 7.879, 21.603], [3.969, 4.075, 19.656], [4.006, 2.818, 17.902], [2.306, 1.155, 22.993], [5.511, 6.727, 17.261], [0.556, 7.545, 23.414], [1.957, 3.196, 15.142], [8.08, 8.084, 16.6], [10.067, 8.485, 13.292], [0.141, 6.292, 18.844], [3.271, 4.721, 14.382], [7.132, 5.205, 14.769], [5.643, 3.545, 14.516], [1.832, 0.918, 14.421], [7.858, 1.179, 12.148], [6.508, 8.921, 14.744], [5.198, 3.817, 12.209], [2.565, 9.329, 17.508], [0.272, 6.48, 13.329], [10.477, 7.445, 16.948], [1.184, 10.286, 16.157], [4.032, 2.575, 15.961], [6.057, 9.647, 17.262], [8.899, 2.021, 15.23], [7.195, 2.156, 13.796], [2.57, 6.553, 13.726]]}, "run_times": ["melt and quench of 2 cells with the learned potential PET-MAD, 64 runs (164 atoms): 2,868 to 4,470 s each on 4 vCPUs (AMD EPYC, Intel Xeon).", "r²SCAN relaxation in VASP, 128 runs (164 atoms): 917 to 5,126 s each on 16 vCPUs (AMD EPYC, Intel Xeon).", "HSE06 single point in VASP, 4 runs (164 atoms): 1,371 to 2,022 s each on 16 vCPUs (AMD EPYC, Intel Xeon)."]}